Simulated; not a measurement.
{"formula": "BaBPO5", "space_group": "P3_221", "property": "Seebeck coefficient against doping and temperature", "of": {"carriers": "holes"}, "method": {"name": "Boltzmann equation at a constant relaxation time, on HSE06's bands with spin–orbit coupling, as our own script fitted them to its levels and r²SCAN's", "program": "The DFT code and BoltzTraP2 26.3.1"}, "notes": ["BoltzTraP2 interpolated the bands from 69 k-points that symmetry leaves distinct, and misses further points near the edges by about 1 meV.", "Each mass is that of one parabolic band with as many holes and the same conductivity or Seebeck coefficient.", "The values without an axis are for grains of all orientations side by side.", "While one sign of carrier conducts, the coefficient depends on how the relaxation time changes with energy, and not on its length. The second set of values has scattering in proportion to the density of states, which in doped crystals missed measurements by more, nearly always falling short, and sometimes had the wrong sign.", "The highest power factor is sought among the dopings of 10¹⁷ to 10²¹ per cm³ that give the coefficient the carriers' own sign, and leave the Fermi level within 0.5 eV of the gap.", "Doping only moves the Fermi level in the static crystal's bands, which is crude at 10²¹ per cm³. Phonon drag and polarons are left out, and whether the crystal can be so doped or so heated isn't calculated.", "The remaining notes are on the crystal's structure and ground state.", "The gap in r²SCAN is typically 20 to 30% too narrow, by our tests."], "caution": "Some of these results are doubtful; see the notes after them.", "structure": {"cell": {"a": 7.136, "c": 6.996}, "sites": [["Ba", "3a", 0.3939, 0, "2/3"], ["B", "3a", 0.9069, 0, "2/3"], ["P", "3b", 0.3891, 0, "1/6"], ["O", "3b", 0.9596, 0, "1/6"], ["O", "6c", 0.1391, 0.3216, 0.9633], ["O", "6c", 0.1433, 0.5702, 0.7006]], "relaxed_in": "r²SCAN", "starting_structure": "a measured one from the Crystallography Open Database"}, "values": {"net_doping_per_cm3": [1e+18, 1e+19, 1e+20, 1e+21], "seebeck_coefficient_microvolt_per_K": {"300 K": [609, 412, 225, 78], "600 K": [695, 497, 300, 108], "900 K": [727, 529, 330, 130]}, "seebeck_coefficient_with_scattering_by_density_of_states_microvolt_per_K": {"300 K": [527, 330, 147, 49], "600 K": [635, 437, 243, 77], "900 K": [686, 487, 290, 101]}, "seebeck_coefficient_by_axis_microvolt_per_K": {"a": {"300 K": [568, 370, 179, 8], "600 K": [642, 444, 247, 59], "900 K": [696, 498, 301, 120]}, "c": {"300 K": [624, 427, 241, 89], "600 K": [707, 509, 312, 114], "900 K": [733, 534, 336, 132]}}, "conductivity_over_relaxation_time_1e18_per_ohm_m_s": {"300 K": [0.014, 0.14, 1.3, 9.7], "600 K": [0.0098, 0.097, 0.95, 7.5], "900 K": [0.0071, 0.071, 0.69, 5.6]}, "conductivity_over_relaxation_time_by_axis_1e18_per_ohm_m_s": {"a": {"300 K": [0.0057, 0.056, 0.5, 1.8], "600 K": [0.0027, 0.027, 0.25, 1.3], "900 K": [0.0016, 0.016, 0.15, 1.0]}, "c": {"300 K": [0.029, 0.29, 2.9, 25], "600 K": [0.024, 0.24, 2.3, 20], "900 K": [0.018, 0.18, 1.8, 15]}}, "fermi_level_below_the_valence_band_top_eV": {"300 K": [-0.12, -0.06, 0.01, 0.11], "600 K": [-0.3, -0.18, -0.06, 0.09], "900 K": [-0.51, -0.33, -0.15, 0.05]}, "conductivity_mass_in_electron_masses": {"300 K": [2.1, 2.1, 2.2, 2.9], "600 K": [2.9, 2.9, 3.0, 3.7], "900 K": [4.0, 4.0, 4.1, 5.0]}, "seebeck_mass_in_electron_masses": {"300 K": [2.4, 2.5, 2.6, 2.7], "600 K": [2.4, 2.4, 2.4, 2.0], "900 K": [2.0, 2.0, 2.0, 1.7]}, "highest_power_factor_over_relaxation_time_1e10_W_per_m_K2_s": {"300 K": 8.2, "600 K": 12, "900 K": 12}, "doping_at_that_power_factor_per_cm3": {"300 K": 4e+20, "600 K": 4e+20, "900 K": 5e+20}, "seebeck_coefficient_at_that_power_factor_microvolt_per_K": {"300 K": 136, "600 K": 185, "900 K": 195}, "gap_of_these_bands_eV": 7.53}, "ground_state": {"method": "r²SCAN", "program": "dft", "energy_above_hull_meV_per_atom": 0, "magnetic_order": "none"}, "notes_on_the_results": {"notes": ["The bands are r²SCAN's, corrected by a fit to HSE06's own levels at 36 k-points. Near the edges the fit misses a point that is left out of it by about 1 meV, on average.", "The bands have a gap of 7.53 eV, against a gap of 6.40 eV in r²SCAN with spin–orbit coupling.", "Within 0.3 eV of their top, the valence bands have maxima at Γ (one valley)."], "on_the_method": {"known_error": "In our only tests with gaps over 1 eV in r²SCAN, on three oxides and TiCoSb, whose gaps reach 2.2 eV, it fell short of all 14 measured coefficients, typically by a third."}}, "run_times": {"this_property": ["r²SCAN+SOC single point with band energies, 4 runs (24 atoms, 48 k-points): from 31 s (bands at 12 k-points) to 95 s (bands at 61 k-points) on 16 vCPUs (AMD EPYC), summing to 3.4 min.", "Gaussian-process model of a hybrid's correction to the bands, 3 runs: 1 to 2 s each on 4 vCPUs, summing to 5 s.", "HSE06+SOC single point with band energies, 3 runs (24 atoms, 18 k-points, light settings): from 2.4 min (bands at 9 k-points) to 3.5 min (bands at 12 k-points) on 32 vCPUs (AMD EPYC), summing to 8.5 min.", "BoltzTraP2, band interpolation and Boltzmann transport (24 atoms, 24 bands, 69 irreducible k-points): 6 s on 4 vCPUs (AMD EPYC).", "BoltzTraP2, band interpolation and search for valleys (24 atoms, 24 bands, 69 irreducible k-points): 2 s on 4 vCPUs (AMD EPYC).", "Together these used 5.5 vCPU-hours."]}}